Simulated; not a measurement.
{"formula": "C6H8N2O6", "space_group": "P-1", "property": "band gap", "method": {"name": "HSE06, without phonons or spin–orbit coupling, but for the values that name the coupling", "program": "dft", "known_error": "In our tests on crystals of molecules or rare-gas atoms, HSE06's gap was 2 to 4.6 eV narrower than our G₀W₀'s and 3.8 narrower than one measured band gap, though 0.3 above one edge of absorption."}, "notes": ["HSE06's band edges were sought on its k-mesh, at points where the ground state's bands lie at or near their edges, and where its own levels pointed to a narrower gap. So a place that symmetry doesn't fix is usually taken from those bands, and is only rough.", "Coordinates of k are in the reciprocal axes of the conventional cell."], "structure": {"cell": {"a": 6.276, "b": 7.268, "c": 9.712, "alpha": 100.7, "beta": 95.54, "gamma": 112.83}, "sites": [["C", "2i", 0.0363, 0.0397, 0.1871], ["C", "2i", 0.2041, 0.1303, 0.8754], ["C", "2i", 0.2116, -0.0035, 0.2528], ["C", "2i", 0.2865, 0.3779, 0.2323], ["C", "2i", 0.3724, 0.868, 0.6165], ["C", "2i", 0.4267, 0.1622, 0.3089], ["H", "2i", 0.0545, 0.7196, 0.5042], ["H", "2i", 0.1435, 0.7081, 0.9308], ["H", "2i", 0.2076, 0.1766, 0.5743], ["H", "2i", 0.1813, 0.8418, 0.2594], ["H", "2i", 0.2271, 0.5313, 0.9408], ["H", "2i", 0.2843, 0.4155, 0.6025], ["H", "2i", 0.3191, 0.5323, 0.2222], ["H", "2i", 0.5204, 0.1879, 0.9719], ["O", "2i", 0.1698, 0.2812, 0.5419], ["O", "2i", 0.2011, 0.6974, 0.5451], ["O", "2i", 0.2505, 0.306, 0.8643], ["O", "2i", 0.2421, 0.6661, 0.9918], ["O", "2i", 0.3472, 0.0694, 0.9386], ["O", "2i", 0.3797, 0.0414, 0.6275], ["N", "2i", 0.0731, 0.2299, 0.176], ["N", "2i", 0.4646, 0.3526, 0.299]], "relaxed_in": "r²SCAN+rVV10", "starting_structure": "a measured one from the Crystallography Open Database"}, "values": {"band_gap_eV": 4.22, "gap_type": "indirect", "valence_top_at": "near k = (−0.5, 0.17, 0.5)", "conduction_bottom_at": "zone-boundary point k = (0.5, −0.5, 0.5)", "least_direct_gap_eV": 4.27, "least_direct_gap_at": "near k = (−0.48, 0.32, 0.45)", "band_gap_with_spin_orbit_eV": 4.22}, "ground_state": {"method": "r²SCAN+rVV10", "program": "dft", "energy_above_hull_meV_per_atom": 162, "band_gap_eV": 2.98, "magnetic_order": "none"}, "notes_on_the_results": {"notes": ["Spin–orbit coupling doesn't change the gap in r²SCAN on this structure, and so is taken not to change HSE06's.", "The remaining notes are on the crystal's structure and ground state.", "Its volume ends 9% smaller and its cell's c ends 9% shorter than in the measured structure from which it began. The calculation leaves out thermal and zero-point expansion."]}, "run_times": {"this_property": ["HSE06 single point with band energies (44 atoms, 24 k-points, bands at 6 k-points): 21 s on 16 vCPUs (AMD EPYC).", "r²SCAN single point, 2 runs (44 atoms): 5 s (24 k-points) and 19 s (120 k-points) on 16 vCPUs (AMD EPYC).", "r²SCAN single point with band energies, 3 runs (44 atoms, 24 k-points): from 10 s (bands at 30 k-points) to 17 s (bands at 104 k-points) on 16 vCPUs (AMD EPYC), summing to 39 s.", "r²SCAN+SOC single point with band energies (44 atoms, 24 k-points, with a search for the band edges over many further k-points): 32 s on 16 vCPUs (AMD EPYC).", "Together these used 31 vCPU-minutes.", "Of these, the runs added for a study of the band edges with spin–orbit coupling (methods run: r²SCAN, r²SCAN+SOC) used 25 vCPU-minutes.", "A calculation may also rest on runs that weren't added for it."]}}